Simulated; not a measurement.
{"formula": "TiNb5C5", "space_group": "C2/m", "property": "surface energy and work function", "of": {"face": "(2 0 -1)", "terminations": ["TiNb2C3, with Nb3C2 at 2.22 Å beneath it as cut", "Nb3C2, with TiNb2C3 at 2.22 Å beneath it as cut"]}, "method": {"name": "r²SCAN on a slab", "program": "dft", "known_error": "In our r²SCAN tests, work functions were 0.2 eV too low on average and up to 0.7 (37 faces of 16 crystals), and five elements' mean surface energies within 21% of measurement; compounds' are untested."}, "notes": ["The surface stress is rough: in our test on one face of a metal, it went from 0.8 to 1.9 N/m with the mesh and the thickness.", "The cut breaks 27.1 Nb–Nb (3.06 to 3.21 Å), 13.5 Nb–C (2.15 to 2.22 Å), 13.5 Ti–Nb (3.09 to 3.15 Å) and 3.4 Ti–C (2.21 Å) bonds per nm², for the two new faces together.", "The slab's two sides differ, so its energy and stress are their means, and any pair of numbers is in the order of the terminations.", "The slab is bare and stoichiometric. A learned potential (PET-OMat) chose its cut and starting positions, from which r²SCAN relaxed it, with its middle held. A reconstruction may have been missed, and no other thickness was tried."], "structure": {"cell": {"a": 9.891, "b": 4.473, "c": 6.256, "beta": 108.84}, "sites": [["Ti", "2a", 0, 0, 0], ["Nb", "2c", 0, 0, 0.5], ["Nb", "4i", 0.3269, 0, 0.6708], ["Nb", "4i", 0.3297, 0, 0.1607], ["C", "2b", 0, 0.5, 0], ["C", "4i", 0.164, 0, 0.331], ["C", "4i", 0.1671, 0, 0.8362]], "relaxed_in": "r²SCAN", "starting_structure": "a calculated one from the Alexandria database", "slab": {"atoms": 33, "thickness_A": 13.3, "surface_cell": {"a": 4.47, "b": 6.97, "gamma": 71.3}}}, "values": {"mean_surface_energy_J_per_m2": 1.93, "work_function_eV": [3.74, 3.85], "mean_tensile_surface_stress_averaged_over_directions_N_per_m": 3.5, "outer_atoms_move_out_from_slab_middle_A": [{"Nb": {"least": -0.2, "greatest": -0.03}, "C": 0.05, "Ti": -0.12}, {"C": 0.07, "Nb": -0.13}]}, "ground_state": {"method": "r²SCAN", "program": "dft", "energy_above_hull_meV_per_atom": 31, "magnetic_order": "none"}, "run_times": {"this_property": ["The learned potential PET-OMat, first guess at the structure, which DFT may not use (11 atoms): 10 s on 4 vCPUs (Intel Xeon).", "The learned potential PET-OMat, screening and relaxations of candidate slabs, 3 runs (at most 112 atoms): from 22 s (1 face) to 4.0 min (15 faces) on 16 vCPUs, summing to 5.0 min.", "r²SCAN relaxation in a fixed cell (55 atoms, 24 k-points, cell with vacuum, 6 steps): 5 s on one H100 GPU.", "r²SCAN relaxation in a fixed cell, 3 runs (cell with vacuum): from 33 s (22 atoms, 81 k-points, 5 steps) to 51 s (44 atoms, 35 k-points, 6 steps) on 16 vCPUs (AMD EPYC), summing to 2.2 min.", "r²SCAN single point, 3 runs: from 1.8 min (11 atoms, 1,560 k-points) to 1.9 min (55 atoms, 54 k-points, cell with vacuum) on 4 vCPUs (Intel Xeon 6975P-C), summing to 5.5 min.", "r²SCAN single point, 5 runs: from 21 s (11 atoms, 1,859 k-points) to 63 s (33 atoms, 104 k-points, cell with vacuum) on 16 vCPUs (AMD EPYC), summing to 3.5 min.", "Together these used 3.2 vCPU-hours and 5 s of an H100.", "These runs were for 4 cuts of its faces together."]}}